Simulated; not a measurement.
{"material": "amorphous Ge₃₄Ga₂₀Te₃₀Se₁₆", "nominal_atomic_percent": {"Ga": 20.0, "Ge": 34.0, "Se": 16.0, "Te": 30.0}, "how_its_cells_were_made": "A learned potential (a NEP) cooled 6 melts of about 100 atoms (starting temperature 1200 K) at 0.7 K/ps, under 0.3 GPa, and another, PET-MAD, annealed them. VASP, in r²SCAN+rVV10 without spin, then relaxed each glass's atoms and volume at 0 K. The melts were cooled under a load, which was chosen to bring six trial glasses near their measured densities. So fast a quench leaves more disorder than a real glass has, and the composition may really crystallise or unmix.", "cell": "Number 4 of 6. One cell's values scatter about the glass's.", "atoms_in_the_cell": {"Ga": 20, "Ge": 34, "Se": 16, "Te": 30}, "structure": {"method": "A learned potential's quench, last relaxed in r²SCAN+rVV10 by our DFT code.", "cubic_cell_side_angstrom": 14.21, "positions_angstrom": {"Ga": [[2.55, 3.04, 3.76], [0.66, 10.91, 6.61], [13.41, 8.24, 0.68], [2.99, 5.72, 0.84], [7.25, 10.64, 2.92], [7.17, 4.73, 6.62], [3.64, 14.07, 11.98], [6.91, 13.4, 5.41], [14.14, 1.28, 11.88], [10.43, 2.68, 10.45], [4.51, 5.24, 4.49], [12.3, 1.84, 3.14], [11.2, 6.12, 3.87], [3.73, 11.13, 14.18], [0.88, 13.29, 4.14], [12.75, 3.3, 8.32], [11.38, 4.96, 0.78], [3.73, 4.55, 10.37], [6.82, 8.47, 0.38], [7.22, 12.45, 13.08]], "Ge": [[4.45, 10.4, 11.93], [1.89, 7.88, 9.51], [8.32, 12.77, 2.65], [7.07, 6.77, 8.52], [11.2, 10.15, 5.93], [9.29, 8.4, 0.94], [7.39, 10.55, 8.76], [6.4, 12.69, 9.2], [4.17, 3.57, 8.19], [10.41, 6.06, 6.23], [8.64, 1.72, 1.14], [11.94, 10.71, 3.45], [10.32, 12.9, 9.97], [5.38, 6.42, 0.79], [14.02, 6.34, 12.03], [4.19, 8.5, 10.43], [5.68, 14.1, 7.35], [5.59, 8.86, 8.4], [9.68, 4.73, 8.38], [2.31, 1.97, 7.61], [8.61, 4.96, 13.22], [3.27, 13.95, 7.15], [8.39, 9.77, 10.84], [1.34, 12.04, 0.17], [2.36, 3.47, 13.95], [8.77, 10.68, 6.65], [11.62, 9.22, 9.43], [3.92, 10.07, 6.79], [4.35, 12.34, 10.41], [6.77, 10.06, 12.66], [0.84, 13.85, 1.78], [10.36, 13.26, 4.08], [1.01, 2.58, 5.62], [7.55, 4.55, 3.07]], "Se": [[9.16, 9.25, 3.22], [1.23, 13.39, 12.22], [0.13, 3.37, 13.07], [6.67, 10.91, 5.32], [11.85, 6.88, 13.57], [4.88, 2.9, 4.32], [4.51, 5.64, 6.88], [10.31, 3.13, 13.91], [6.61, 0.14, 3.26], [3.15, 13.57, 4.82], [6.1, 6.62, 3.27], [0.25, 10.98, 4.15], [9.51, 6.04, 2.05], [9.19, 13.24, 6.33], [10.5, 2.31, 7.96], [11.81, 4.73, 10.06]], "Te": [[12.18, 7.87, 6.93], [11.54, 0.6, 11.66], [14.05, 8.96, 10.81], [5.05, 6.35, 11.68], [12.99, 4.36, 2.74], [9.34, 13.33, 0.31], [6.5, 3.98, 0.56], [5.02, 13.51, 0.01], [10.6, 10.87, 11.75], [2.16, 5.68, 3.38], [12.74, 0.4, 1.06], [8.05, 3.52, 11.05], [13.37, 0.7, 5.35], [8.2, 7.56, 6.14], [4.07, 2.53, 12.11], [9.77, 1.73, 3.71], [12.94, 8.07, 3.27], [9.06, 7.32, 10.34], [6.34, 2.17, 8.33], [1.59, 7.6, 13.85], [13.8, 4.61, 6.35], [1.79, 8.36, 6.93], [4.87, 9.74, 1.97], [13.19, 10.86, 0.22], [7.88, 13.96, 10.94], [2.47, 11.82, 8.55], [2.71, 1.57, 1.58], [0.25, 1.37, 9.17], [1.36, 5.35, 9.74], [12.5, 11.47, 7.86]]}}, "density": {"method": "The volume that VASP's r²SCAN+rVV10 gave after the learned potential's quench.", "known_error": "It was about 4% under the measured density in 32 chalcogenide glasses and films.", "g_per_cm3": 5.18}, "thermal_conductivity": {"method": "Calculated by the harmonic theory of Allen and Feldman, in r²SCAN+rVV10 without spin, by our plane-wave PAW DFT code. That relaxed the cell's atoms again at its volume, to 0.003 eV/Å, and found its force constants by perturbation theory, at 420 eV and Γ. They were interpolated to 4×4×4 wavevectors, with the long-ranged forces of the Born charges. A mode's diffusivity sums its couplings to the others by the heat flux, and we gave that sum's delta function a Gaussian's standard deviation of 0.41 meV, which is four spacings of the lower half of the modes. The modes have Bose–Einstein statistics, and the structure is frozen at every temperature. Anharmonicity, the long free paths of sound waves, any electrons' heat and a film's interfaces are left out.", "known_error": "It usually reads low, and it failed its check on changes. For about 35 chalcogenide glasses and films at room temperature, it gave a median of about 0.75 of the measured value, and 0.6 to 1.15 for eight in ten. Most bulk selenides read about 0.7, as did Ge₂Sb₂Te₅, the best-measured film, while one laboratory's films and two Te-rich glasses mostly read high. It followed the changes among bulk Ge–Ga–Se glasses, but among like tellurides it did worse than assuming none. Other temperatures are unchecked, and many such glasses soften or crystallise below 600 K.", "at_300_k_w_per_m_k": 0.189, "along_x_y_and_z_at_300_k_w_per_m_k": [0.191, 0.183, 0.193], "by_temperature_w_per_m_k": {"100 K": 0.17, "150 K": 0.181, "200 K": 0.186, "250 K": 0.188, "300 K": 0.189, "400 K": 0.19, "500 K": 0.191, "600 K": 0.191}}, "dielectric_response": {"method": "Perturbation theory in r²SCAN+rVV10 by our DFT code, on one shifted k-point, with the ions' part from the harmonic modes at Γ. One soft mode can dominate that part in a cell.", "known_error": "These weren't checked against measurements, and defect levels in a quenched cell's gap can inflate them. In 99 chalcogenide cells the electronic constant was a median 6% above that of a method in VASP, and the static one 9%. In this cell, the program warned that the k-points may be too few for this response.", "electronic_dielectric_constant": 14.8, "static_dielectric_constant": 24.5, "mean_born_charges_e": {"Ga": 2.29, "Ge": 1.29, "Se": -2.32, "Te": -1.75}}, "run_times": ["r²SCAN+rVV10 relaxation, perturbation theory with a field and Allen–Feldman sums in our DFT code (100 atoms): 2,777 s on 16 vCPUs (AMD EPYC)."]}